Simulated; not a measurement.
{"formula": "Sc4Pd3Au", "space_group": "R-3m", "property": "electric field gradients and quadrupole couplings", "method": {"name": "r²SCAN", "program": "our DFT code", "known_error": "These runs use's own PAW data, which differ from the ground state's."}, "notes": ["The gradients are for atoms at rest. Vzz is the tensor's principal value of largest size. A coupling is the size of eQVzz/h, for the isotope's tabulated quadrupole moment Q (Stone, IAEA, INDC(NDS)-0833, 2021). A site's number counts its element's sites in the structure's order.", "Spin–orbit coupling is left out, which can move the gradients at and beside Au. In our tests it moved some heavy elements' by next to nothing, and Bi's in Bi₂Se₃ by over half."], "caution": "Some of these results are doubtful; see the notes after them.", "structure": {"cell": {"a": 4.691, "c": 23.013}, "sites": [["Sc", "6c", 0, 0, 0.1233], ["Sc", "6c", 0, 0, 0.3737], ["Pd", "3a", 0, 0, 0], ["Pd", "6c", 0, 0, 0.252], ["Au", "3b", 0, 0, 0.5]], "relaxed_in": "r²SCAN", "starting_structure": "a calculated one from the Alexandria database"}, "values": {"sites": {"Sc1": {"Vzz_1e21_V_per_m2": 0.03}, "Sc2": {"Vzz_1e21_V_per_m2": 0.09, "asymmetry": 0.0, "isotope": "45Sc", "quadrupole_coupling_size_MHz": 0.48, "highest_NQR_line_MHz": 0.103}, "Pd1": {"Vzz_1e21_V_per_m2": 0.28, "asymmetry": 0.0, "isotope": "105Pd", "quadrupole_coupling_size_MHz": 4.5, "highest_NQR_line_MHz": 1.35}, "Pd2": {"Vzz_1e21_V_per_m2": 0.15, "asymmetry": 0.0, "isotope": "105Pd", "quadrupole_coupling_size_MHz": 2.34, "highest_NQR_line_MHz": 0.702}, "Au": {"Vzz_1e21_V_per_m2": 0.97, "asymmetry": 0.0, "Vzz_axis": "along c (towards a neighbouring Sc)", "isotope": "197Au", "quadrupole_coupling_size_MHz": 12.8, "highest_NQR_line_MHz": 6.41}}}, "ground_state": {"method": "r²SCAN", "program": "our DFT code", "energy_above_hull_meV_per_atom": 5, "magnetic_order": "none"}, "notes_on_the_results": {"notes": ["At Au, a coarser mesh of k-points changes the gradient by 5%.", "By Löwdin's projections in our DFT code, Au's d orbitals hold 9.58 electrons, and dxy + dx²−y² − (dxz + dyz)/2 − dz² is 0.00, with z along the axis of Vzz. These counts move charge from anions to cations, so they compare only between sites with like neighbours, and to about 0.03 electron. A positive imbalance makes Vzz more positive, but uneven p orbitals, which aren't counted, often outweigh it.", "The gradient at Pd1 and Pd2 is what is left of large parts that cancel. In our repeats of gradients over 0.3 × 10²¹ V/m² that passed our other checks, our DFT code's and VASP's sizes differed by over a quarter at 3 of 36 sites of Pd.", "The gradient at Au is less sure than the known error says. Those of linear gold(I) were 11 to 38% too small, and those of square-planar gold(III) up to 1.9 mm/s off, most of all where the measured one is near zero.", "At Sc1, Sc2, Pd1 and Pd2, a coarser mesh of k-points may change the gradient by up to a quarter, or by 0.04 × 10²¹ V/m² where it is small.", "At Sc1 the asymmetry comes out as 0.00, and 45Sc's coupling and highest NQR line as 0.145 and 0.031 MHz. Only Vzz is given as a value, and it shows only that the gradient is near zero, since in a metal so small a one may be mostly the k-mesh's noise."]}, "run_times": {"this_property": ["Our DFT code, r²SCAN single point with electric field gradients (8 atoms, 2,916 k-points): 46 s on 4 vCPUs (Intel Xeon).", "Our DFT code, r²SCAN single point with electric field gradients on a coarser k-mesh as a check (8 atoms, 1,372 k-points): 55 s on 4 vCPUs (Intel Xeon).", "Our DFT code, r²SCAN single point (8 atoms, 784 k-points): 20 s on 4 vCPUs (AMD EPYC).", "Together these used 8.1 vCPU-minutes."]}}